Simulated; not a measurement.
{"material": "amorphous Bi₆₈Ti₃₂ oxide", "family": "optical oxide films and glasses", "design": {"base": "Bi", "second": "Ti", "second_percent": 32, "third": null, "third_percent": 0, "fourth": null, "fourth_percent": 0}, "nominal_atomic_percent": {"Bi": 25.56, "O": 62.41, "Ti": 12.03}, "method": "One cell of this glass, which learned potentials quenched from the melt and DFT then relaxed. One cell's values scatter about the glass's. Springs kept the hot anions from pairing. So fast a quench leaves more disorder than a real glass has, and the composition may really crystallise or unmix. VASP then calculated the cells in r²SCAN+rVV10 at one k-point, without spin. A cell counts as relaxed if no force is over 0.15 eV/Å. A learned potential proposes how the ions follow a strain or a field, and directions in which it slides are pinned. That can leave one cell's modulus a fifth too high. The moduli are Voigt's averages, an upper bound. Neighbours are counted within 1.32 times the cation's usual distance to its three nearest anions, and their means are over the cations. The mean bond length averages each kind of bond's median. The formation energy is from the elements' crystals and molecules, whose runs had their own cutoff and k-meshes, with no correction. The electrons' responses are plain r²SCAN's. The spectrum is of independent electrons on a finer mesh, with the empty bands raised by HSE06's shift. Tauc's line is fitted where α is 30,000 to 200,000 per cm, and no gap is given where it ends well below the cells' lowest transitions. The index is at 633 nm, from ε∞ in a finite field, with that spectrum's dispersion.", "check_against_measurements": {"summary": "Against measurements on dense films and bulk glasses of oxides and oxynitrides, this method's mean error, and its root-mean-square error in a change, were: density 1% low and 5% (45 cases); Young's modulus 18% low and 21% (29 cases); index 1% high and 3% (34 cases); dielectric constant κ 3% low and 37% (76 cases); Tauc gap 13% low and 23% (31 cases, and 1 with no value). Over amorphous materials of all sorts, they were 1% high and 2% for 50 bond lengths, and 1% high and 13% for 53 coordination numbers. No formation energy or thermal conductivity was compared.", "properties": {"density": {"bar": "met", "least_change_taken_as_resolved": "12%"}, "Young's modulus": {"bar": "missed, with an error in a change of 21% (23% among films), against a bar of 11% and 64% for predicting no change", "least_change_taken_as_resolved": "26%"}, "refractive index": {"bar": "missed, with an error in a change of 4.1% among films, against a bar of 3.5% and 19% for predicting no change", "least_change_taken_as_resolved": "7%"}, "dielectric constant κ": {"bar": "missed, with an error in a change of 37% (45% among films), against a bar of 15% and 90% for predicting no change", "least_change_taken_as_resolved": "57%"}, "Tauc gap": {"bar": "missed, with an error in a change of 23%, against a bar of 9% and 39% for predicting no change", "least_change_taken_as_resolved": "26%"}, "mean bond length": {"bar": "missed, with an error in a change of 2.7% among films, against a bar of 2% and 22% for predicting no change", "least_change_taken_as_resolved": "4%"}, "mean coordination number": {"bar": "missed, with an error in a change of 13% (15% among films), against a bar of 10% and 69% for predicting no change", "least_change_taken_as_resolved": "17%"}}}, "atoms_in_the_cell": {"Bi": 26, "O": 63, "Ti": 12}, "density_g_per_cm3": 7.34, "youngs_modulus_gpa": 57.206, "mean_coordination": 5.368, "mean_bond_length_angstrom": 2.178, "formation_energy_ev_per_atom": -2.022, "bulk_modulus_gpa": 50.699, "shear_modulus_gpa": 21.802, "electronic_dielectric_constant": 5.304, "hse06_gap_between_levels_at_gamma_ev": 3.565, "failures": [], "structure_from_the_learned_potential": {"cubic_cell_side_angstrom": 11.759, "positions_angstrom": {"Bi": [[3.946, 8.545, 10.283], [4.431, 11.242, 0.817], [4.303, 8.91, 6.983], [5.188, 4.236, 1.388], [11.036, 1.434, 1.196], [5.117, 2.729, 4.996], [4.789, 0.932, 8.915], [7.525, 11.002, 7.832], [1.244, 10.465, 7.365], [7.109, 1.197, 1.881], [1.579, 4.935, 0.001], [8.749, 11.06, 10.841], [8.707, 7.589, 8.005], [2.029, 3.837, 3.211], [6.026, 5.58, 8.569], [3.596, 7.352, 1.658], [10.37, 4.472, 9.416], [9.366, 6.936, 11.473], [5.795, 6.756, 4.656], [10.578, 8.796, 5.472], [8.702, 4.44, 2.944], [0.835, 7.171, 8.458], [7.718, 10.119, 4.058], [1.156, 10.715, 3.444], [1.399, 1.92, 6.223], [10.169, 1.67, 4.589]], "O": [[7.209, 8.163, 3.4], [4.315, 3.396, 3.115], [1.869, 9.117, 11.169], [0.707, 7.955, 3.785], [2.984, 3.235, 5.371], [9.69, 11.424, 1.452], [2.57, 1.933, 8.015], [7.677, 6.33, 0.937], [1.064, 3.966, 6.967], [2.9, 6.848, 6.615], [3.38, 4.623, 8.078], [10.546, 9.653, 11.324], [6.046, 10.948, 2.213], [6.988, 3.401, 2.254], [2.295, 9.265, 5.763], [0.416, 11.077, 9.587], [3.065, 5.131, 1.66], [11.642, 10.616, 5.443], [8.286, 9.031, 1.033], [11.614, 8.953, 7.705], [7.685, 9.235, 8.941], [9.926, 9.493, 3.447], [11.326, 1.346, 7.544], [4.049, 0.798, 5.115], [0.258, 6.591, 6.5], [7.169, 6.337, 6.881], [1.771, 5.48, 4.7], [3.475, 0.632, 10.539], [9.463, 11.379, 8.781], [10.011, 1.078, 10.795], [10.548, 6.609, 9.126], [8.534, 9.541, 5.976], [0.536, 5.326, 2.08], [5.637, 10.142, 4.92], [0.715, 4.762, 9.429], [3.423, 6.704, 11.215], [7.144, 3.665, 7.258], [0.251, 9.914, 1.617], [7.312, 5.274, 4.47], [3.567, 7.58, 4.009], [8.719, 3.319, 4.855], [9.878, 4.858, 6.811], [5.039, 7.493, 8.653], [5.207, 1.478, 0.956], [10.457, 7.456, 1.635], [10.243, 4.982, 11.461], [5.395, 6.261, 2.429], [6.333, 1.08, 3.862], [6.725, 0.178, 9.678], [2.702, 8.989, 8.443], [0.146, 0.829, 3.195], [2.887, 3.425, 10.484], [7.881, 6.267, 9.493], [1.522, 2.873, 0.813], [4.723, 5.086, 5.671], [9.593, 2.337, 2.65], [1.221, 0.222, 0.282], [11.583, 3.216, 4.842], [0.667, 2.06, 9.954], [4.829, 10.789, 8.002], [5.349, 8.443, 0.819], [3.434, 11.187, 2.728], [10.581, 5.83, 4.297]], "Ti": [[11.434, 4.977, 5.815], [3.021, 4.989, 6.286], [10.124, 9.619, 1.624], [2.129, 7.501, 5.009], [8.095, 4.575, 6.156], [0.599, 10.281, 11.392], [11.073, 0.719, 9.202], [4.911, 11.482, 3.952], [1.994, 1.725, 11.12], [11.466, 6.657, 2.908], [6.951, 7.889, 1.562], [2.088, 3.559, 8.802]]}}, "structure_relaxed_by_dft": {"cubic_cell_side_angstrom": 11.665, "positions_angstrom": {"Bi": [[3.945, 8.444, 10.203], [4.396, 11.137, 0.786], [4.254, 8.879, 6.905], [5.175, 4.247, 1.328], [10.901, 1.424, 1.17], [5.186, 2.739, 4.936], [4.734, 1.031, 8.874], [7.375, 10.957, 7.718], [1.197, 10.435, 7.344], [7.103, 1.185, 1.817], [1.558, 4.922, 11.644], [8.609, 10.933, 10.695], [8.626, 7.574, 7.992], [2.028, 3.764, 3.159], [5.935, 5.472, 8.383], [3.509, 7.309, 1.68], [10.257, 4.393, 9.314], [9.239, 6.818, 11.353], [5.79, 6.733, 4.648], [10.483, 8.693, 5.47], [8.677, 4.384, 2.896], [0.84, 7.14, 8.441], [7.68, 10.062, 4.004], [1.132, 10.592, 3.437], [1.488, 1.883, 6.115], [10.103, 1.59, 4.608]], "O": [[7.154, 8.096, 3.367], [4.324, 3.404, 3.079], [1.844, 9.006, 11.056], [0.716, 7.891, 3.725], [3.055, 3.239, 5.351], [9.583, 11.296, 1.429], [2.589, 1.887, 7.97], [7.57, 6.201, 0.96], [1.115, 3.918, 6.914], [2.915, 6.821, 6.588], [3.36, 4.62, 8.083], [10.45, 9.515, 11.193], [6.021, 10.828, 2.196], [6.941, 3.372, 2.204], [2.237, 9.212, 5.696], [0.397, 11.025, 9.504], [3.034, 5.102, 1.655], [11.492, 10.56, 5.398], [8.195, 8.899, 0.977], [11.456, 8.908, 7.678], [7.574, 9.233, 8.941], [9.826, 9.345, 3.402], [11.276, 1.323, 7.43], [4.051, 0.819, 5.09], [0.314, 6.575, 6.442], [7.174, 6.321, 6.777], [1.753, 5.413, 4.691], [3.4, 0.632, 10.478], [9.372, 11.322, 8.653], [9.886, 1.093, 10.701], [10.454, 6.567, 9.098], [8.429, 9.426, 5.959], [0.507, 5.223, 2.098], [5.591, 10.058, 4.883], [0.705, 4.771, 9.329], [3.375, 6.6, 11.128], [7.159, 3.648, 7.234], [0.243, 9.801, 1.585], [7.279, 5.216, 4.406], [3.551, 7.516, 3.995], [8.683, 3.286, 4.851], [9.873, 4.825, 6.793], [5.013, 7.443, 8.534], [5.15, 1.471, 0.93], [10.39, 7.369, 1.573], [10.144, 4.861, 11.39], [5.349, 6.248, 2.406], [6.339, 1.045, 3.83], [6.712, 0.269, 9.6], [2.662, 8.986, 8.377], [0.129, 0.829, 3.185], [2.853, 3.412, 10.42], [7.798, 6.155, 9.413], [1.511, 2.837, 0.846], [4.789, 5.057, 5.817], [9.41, 2.218, 2.667], [1.124, 0.23, 0.286], [11.528, 3.177, 4.806], [0.613, 2.117, 9.864], [4.858, 10.799, 7.914], [5.265, 8.375, 0.776], [3.385, 11.106, 2.705], [10.477, 5.799, 4.291]], "Ti": [[11.409, 4.942, 5.746], [3.024, 4.956, 6.283], [10.03, 9.493, 1.579], [2.099, 7.442, 4.994], [8.101, 4.559, 6.109], [0.566, 10.169, 11.284], [10.927, 0.746, 9.101], [4.876, 11.398, 3.909], [1.929, 1.712, 11.047], [11.361, 6.593, 2.876], [6.851, 7.784, 1.544], [2.047, 3.528, 8.733]]}}, "run_times": ["melt and quench on the learned potential PET-MAD-S 1.6 (with VASP's single points, to correct its pressure), 6 runs (96 to 101 atoms): 4,546 to 8,954 s each on 4 vCPUs (AMD EPYC, Intel Xeon).", "r²SCAN+rVV10 relaxation in VASP, 6 runs (96 to 101 atoms): 1,203 to 2,803 s each on 16 vCPUs (AMD EPYC, Intel Xeon).", "r²SCAN response to a field in VASP, 3 runs (96 to 101 atoms): 1,003 to 2,282 s each on 16 vCPUs (AMD EPYC, Intel Xeon).", "r²SCAN response to a field in VASP (again, by damped steps, as the Born charges had missed their sum rule), 2 runs (96 to 101 atoms): 2,536 to 2,795 s each on 16 vCPUs (AMD EPYC).", "r²SCAN+rVV10 force constants in VASP (101 atoms): 1,622 s on 16 vCPUs (Intel Xeon).", "r²SCAN+rVV10 elastic constants in VASP, 6 runs (96 to 101 atoms): 1,454 to 3,145 s each on 16 vCPUs (AMD EPYC).", "HSE06 levels in VASP, 4 runs (96 to 101 atoms): 270 to 385 s each on 16 vCPUs (AMD EPYC, Intel Xeon).", "r²SCAN optical spectrum in VASP, 4 runs (96 to 101 atoms): 720 to 1,417 s each on 16 vCPUs (AMD EPYC).", "r²SCAN response to a field in VASP, with no result: 6,125 s on 16 vCPUs (Intel Xeon).", "r²SCAN response to a field in VASP (again, by damped steps, as the Born charges had missed their sum rule), with no result: 1,749 s on 16 vCPUs (Intel Xeon)."]}